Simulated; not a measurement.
{"formula": "Rb4UPu3S8", "space_group": "R-3m", "property": "relaxed structure and formation energy", "method": {"name": "r²SCAN+rVV10", "program": "dft", "known_error": "On compounds of Pa to Cm in our tests, with or without rVV10, it missed over 50 measured formation enthalpies by 0.07 to 0.08 eV per atom and 147 volumes by 2.2% on average."}, "notes": ["A learned potential took the relaxation's first steps, and DFT finished it. No distortion of lower symmetry was looked for, except any that an order of spins or orbitals brings, so the crystal may be unstable against one.", "In our tests the cohesive energies of Th to Cm missed by up to 1 eV per atom.", "The density takes Pu's mass number as 244.", "A label such as Rb1 counts that element's sites, in the structure's order.", "The formation energy is relative to bcc Rb, α-U, distorted δ-Pu (not its usual form, antiferromagnetic in r²SCAN+rVV10, unlike the real metal) and orthorhombic S₈.", "A partly filled 5f shell has several states in r²SCAN, and a calculation can end in one that is up to 0.1 eV per atom above the lowest, with another gap and another ranking of the magnetic orders.", "The moments on uranium and plutonium are the spins alone, without the orbital moment, which opposes the spin and is usually as large or larger. The real moments on uranium and plutonium, and their order, may be quite different, or they may vanish. With five 5f electrons plutonium's real moment is about 1 μB at most, and with six it is zero, so a larger spin here doesn't mean a larger real moment.", "Uranium and plutonium have no stable isotopes, so this crystal is radioactive.", "r²SCAN+rVV10 can choose the wrong magnetic order, or give one to a crystal that really has none."], "caution": "Some of these results are doubtful; see the notes after them.", "structure": {"cell": {"a": 8.322, "c": 22.738}, "sites": [["Rb", "3a", 0, 0, 0], ["Rb", "9e", 0.5, 0, 0], ["U", "3b", 0, 0, 0.5], ["Pu", "9d", 0.5, 0, 0.5], ["S", "6c", 0, 0, 0.2318], ["S", "18h", 0.1654, 0.8346, 0.5653]], "relaxed_in": "r²SCAN+rVV10", "before_relaxation": {"source": "a calculated one from the Alexandria database", "space_group": "R-3m", "cell": {"a": 8.271, "c": 22.976}, "sites": [["Rb", "3a", 0, 0, 0], ["Rb", "9e", 0.5, 0, 0], ["U", "3b", 0, 0, 0.5], ["Pu", "9d", 0.5, 0, 0.5], ["S", "6c", 0, 0, 0.2302], ["S", "18h", 0.163, 0.837, 0.5633]]}}, "values": {"formation_energy_eV_per_atom": -1.916, "cohesive_energy_eV_per_atom": 4.73, "band_gap_eV": 0.21, "density_g_per_cm3": 5.73, "volume_Å3_per_atom": 28.41, "magnetic_order": "ferromagnetic", "kind_of_order_is_decided_in_this_method": false, "net_moment_μB_per_formula_unit": 18.0, "dimensions_of_bonding": 3, "is_polar": false, "nearest_neighbours_Å": {"U–S": 2.81, "Pu–S": 2.82, "Rb–S": 3.32}, "neighbours": {"Rb1": "6 S at 3.34 Å [RbS₆ octahedron, angles 78 to 102°]", "Rb2": "6 S (4 at 3.32 and 2 at 3.33 Å) [RbS₆ octahedron, angles 77 to 103°]", "U": "6 S at 2.81 Å [US₆ octahedron, angles 85 to 95°]", "Pu": "6 S (2 at 2.82 and 4 at 2.83 Å) [PuS₆ octahedron, angles 84 to 96°]", "S1": "3 Pu at 2.82 Å and 3 Rb at 3.33 Å", "S2": "1 U at 2.81 Å, 2 Pu at 2.83 Å and 3 Rb (2 at 3.32 and 1 at 3.34 Å)"}}, "notes_on_the_results": {"notes": ["Through its 6 S, U shares edges with 6 Pu. Through its 6 S, Pu shares edges with 2 U and 4 Pu. That count leaves out Rb.", "No energy above the hull was calculated in this method.", "The magnetic order is undecided, since the lowest states are too close to rank with confidence.", "An order of the f orbitals shifts atoms by up to 0.01 Å, which is averaged out in the structure that is given.", "Whether the band gap is direct is left open, since the calculated cell is nearly 4 copies of a smaller one, whose bands it folds together. r²SCAN puts the filled 5f levels of uranium and plutonium too high and the empty ones too low, so the real gap may be much wider than r²SCAN's.", "The f electrons can settle in several states here, and a plain start needn't reach the lowest. So after a first relaxation and search of the magnetic orders, the DFT code searched for it, on coarse settings and with no symmetry imposed. The r²SCAN+rVV10 structure and order were then found again, starting from that search's orbitals, which may have less symmetry than the structure that is given. A lower state may still exist, as in a larger cell. Each search of the orbitals was also tried with a negligible U, of 10⁻⁶ eV, which can change where it ends. The crystal isn't compared with competing phases, since their orbitals weren't searched in that way. The ground state wasn't run with spin–orbit coupling, since such a run can't be started from chosen orbitals here."]}, "run_times": {"relaxation_and_ground_state": ["The learned potential PET-OMat, first guess at the structure, which DFT may not use (16 atoms): 10 s on 4 vCPUs (Intel Xeon).", "r²SCAN+rVV10 single point, 28 runs (spin-polarised): from 83 s (16 atoms, 3×3×3 k-mesh, light settings) to 52 min (32 atoms, 18 k-points, light settings) on 4 vCPUs (Intel Xeon), summing to 7.7 h.", "r²SCAN+rVV10 single point, 23 runs (spin-polarised): from 34 s (16 atoms, 3×3×3 k-mesh, light settings) to 23 min (32 atoms, 24 k-points) on 16 vCPUs, summing to 2.1 h.", "r²SCAN+rVV10 single point (16 atoms, 50 k-points, spin-polarised): 13 min on 8 vCPUs (Intel Xeon).", "r²SCAN+rVV10 relaxation, 8 runs (spin-polarised): from 3.0 min (16 atoms, 108 k-points, 6 steps) to 23 min (32 atoms, 60 k-points, 2 steps) on 16 vCPUs, summing to 1.7 h.", "r²SCAN+rVV10 search for the lowest filling of the orbitals, 2 runs (16 atoms, 9 k-points, spin-polarised, light settings): 66 to 78 s each on 8 vCPUs (Intel Xeon).", "r²SCAN+rVV10 search for the lowest filling of the orbitals, 4 runs (spin-polarised, light settings): from 2.0 min (16 atoms, 8 k-points) to 7.4 min (32 atoms, 4 k-points) on 4 vCPUs (Intel Xeon), summing to 17 min.", "r²SCAN+rVV10 single point, with its SCF unconverged (32 atoms, 24 k-points, spin-polarised): 92 min on 4 vCPUs (Intel Xeon).", "r²SCAN+rVV10 single point with band energies, 2 runs (16 atoms, 120 k-points, spin-polarised): 11 min (bands at 197 k-points) and 27 min (bands at 52 k-points) on 16 vCPUs (Intel Xeon).", "Together these used 111 vCPU-hours."]}}